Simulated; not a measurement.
{"step": "CH3C(CH3)NCH* → CH3C(CH3)NC* + H*", "face": "NiSi(111)", "about": "Part of a network of reactions for the thermal atomic layer deposition of NiSi on itself. The slab was cut from the crystal at rev-vdW-DF2's lattice (a = 5.156, b = 3.364, c = 5.600 Å), and is 8.2 Å thick, with its lowest 57% of atoms held and Ni and Si outermost. In rev-vdW-DF2 it had the lowest surface energy, by only 1 to 3%, of 39 endings of 9 low-index faces that aren't polar, each in its smallest cell, at chemical potentials midway between those of the film's equilibria with its two neighbouring solids. In rev-vdW-DF2's tests of this slab with Cl, CO and an adatom, a finer k-mesh than the energies' moved an energy of adsorption by up to 0.01 eV (0.8%), a wider cell (where the site was the same) by 0.009 eV (0.7%), and more held layers by 0.03 eV (2.3%), where the percentages are of those energies' mean size.", "method": "Plane-wave PAW DFT in our DFT code. rev-vdW-DF2 made the structures and vibrations, from starts that learned potentials proposed, and r²SCAN+rVV10, optB88-vdW and RPBE are single points on those structures. optB88-vdW is close kin to rev-vdW-DF2, so their agreement shows little, and RPBE has no dispersion, so it binds large fragments too weakly. A star marks what is adsorbed. Each fragment is alone in its cell on a clean face, where a film that grows is crowded and rough. Energies are electronic, with no zero-point energy unless they say so. The slab is Ni42Si48, with its lowest 51 atoms held, in a cell of 1.16 nm² by 27.5 Å, with a dipole correction. Its k-mesh is 2×2 shifted for structures and 3×3 shifted for energies, which are extrapolated from a Gaussian smearing of 0.2 eV. Each energy had a search for lower electronic states. rev-vdW-DF2's also tested for a magnet, and the other methods have spin only where it found one. Wavenumbers are with the slab held still, so by the reduced mass the stretch of a bond to one of its atoms is too low, by up to about half where that atom is much the lighter. Reactants and products are each at their lowest found, and apart, from runs that aren't among those timed here. Atoms count as bonded within 1.22 times the sum of their covalent radii plus 0.1 Å, and hollows of different stacking aren't told apart.", "search": "The learned potential PET-MAD began 18 scans and 40 guesses with the bonds half made, and refined the lowest, which it also tried at 24 other places. Another learned potential climbed from 32 copies of the lowest tops. DFT tried 1 of the lowest paths, and a lower one may exist. Moves between sites and conformers are taken to be faster than the step. One calculator jumped between all these structures, which is the likely cause of any warning on its trajectory's energy.", "known_errors": ["Against 15 barriers of small molecules on Ru, Rh, Ir and NiAl, derived from measurements (three are those of functionals that match molecular beams, one of them RPBE), the mean absolute error was 0.41 eV (46% of the mean size) in rev-vdW-DF2, 0.50 (55%) in r²SCAN+rVV10, 0.35 (39%) in optB88-vdW and 0.16 (18%) in RPBE. On average rev-vdW-DF2 put the 7 from the gas 0.56 eV (77%) too low, the 5 splittings on the surface 0.29 eV (31%) too low and the 3 recombinations 0.28 eV (22%) too high. In rev-vdW-DF2, 29 differences between them of over 0.2 eV (0.87 on average) were 58% off, and 86% had the right sign. So rev-vdW-DF2 missed our pass mark (0.2 eV and 25%, with differences under 50% off and 85% right in sign). RPBE met it. Trends between faces are barely tested. No measured case had a halogen, a precursor or a large ligand, or was on Mo or a silicide.", "A random 162 steps were searched again on PET-MAD alone, about three times as hard and from another seed. In rev-vdW-DF2 its top was over 0.1 eV lower (about 14% of a typical barrier) in 24, and that much higher in 11. Only 10 of the lower ones were converged saddles that lead to the products, and those were at most 0.5 eV lower.", "As a test of the program alone, VASP made r²SCAN+rVV10 single points on the same structures for 1099 steps of smaller fragments without spin. Its barriers differed from our DFT code's by a mean 0.004 eV (0.6% of their mean size), and by at most 0.03."], "outcome": "The top is a saddle that was converged on DFT's forces, with a negative curvature along its mode. DFT relaxations from its two sides gave the structures before and after it. Those could stop at 0.05 eV/Å, so either may be a shelf and no true minimum.", "top_above_the_reactants_eV": {"rev-vdW-DF2": 1.22, "r²SCAN+rVV10": 1.21, "optB88-vdW": 1.31, "RPBE": 1.61, "range": "0.40 eV, 30% of their mean size (0.10 eV without RPBE)"}, "reaction_energy_eV": {"rev-vdW-DF2": 0.12, "r²SCAN+rVV10": 0.04, "optB88-vdW": 0.12, "RPBE": 0.31, "range": "0.27 eV, 183% of their mean size (0.08 eV without RPBE)", "signs": "agree"}, "rates": {"about": "By transition-state theory, at kT/h over the highest in free energy of the top and the two sides, with no tunnelling, diffusion or count of equivalent paths. Where two fragments meet, a constant is per site, and is to be multiplied by both coverages. The adsorbate's atoms vibrate harmonically on a rigid slab, with imaginary modes and those under 50 cm⁻¹ raised to that, which understates the entropy of what is loosely bound.", "°C": [200, 300, 400], "forward": {"rev-vdW-DF2_zero_point_change_to_the_top_eV": -0.18, "rev-vdW-DF2_prefactor_over_the_top_at_300_°C_per_s": "1.2e+12", "log10_rate_constant_per_s": {"rev-vdW-DF2": [0.9, 2.9, 4.3], "r²SCAN+rVV10": [1.0, 3.0, 4.4], "optB88-vdW": [0.0, 2.1, 3.7], "RPBE": [-3.3, -0.6, 1.4], "range": [4.3, 3.6, 3.0], "range_without_RPBE": [1.0, 0.9, 0.7]}}, "backward": {"rev-vdW-DF2_zero_point_change_to_the_top_eV": -0.07, "rev-vdW-DF2_prefactor_over_the_top_at_300_°C_per_s": "1.1e+12", "log10_rate_constant_per_s": {"rev-vdW-DF2": [1.0, 3.0, 4.3], "r²SCAN+rVV10": [0.3, 2.4, 3.8], "optB88-vdW": [0.1, 2.2, 3.7], "RPBE": [-1.2, 1.2, 2.8], "range": [2.2, 1.8, 1.5], "range_without_RPBE": [0.9, 0.8, 0.6]}}}, "in_rev-vdW-DF2": {"apart": {"CH3C(CH3)NCH*": "C to 2 Si; N to 1 Si", "CH3C(CH3)NC*": "C to 1 Ni and 2 Si; N to 1 Si", "H*": "H to 1 Si"}, "along_the_path": {"before": {"eV_against_the_top_on_the_structures_mesh": -1.08, "parting_C1–H2_Å": 1.1, "bonded": "C to 1 Ni and 1 Si; N to 1 Si; C to 1 Si"}, "top": {"eV_against_the_top_on_the_structures_mesh": 0.0, "parting_C1–H2_Å": 1.64, "bonded": "C to 1 Ni and 2 Si; H to 1 Ni; N to 1 Si; C to 1 Si"}, "after": {"eV_against_the_top_on_the_structures_mesh": -0.95, "parting_C1–H2_Å": 3.54, "bonded": "C to 1 Ni and 2 Si; H to 1 Si; N to 1 Si; C to 1 Si"}}, "at_the_top": {"bonds_to_the_slab_Å": {"C1–Si(s)": [1.89, 2.4], "C1–Ni(s)": [1.92], "H2–Ni(s)": [1.56], "N3–Si(s)": [1.87], "C4–Si(s)": [2.0]}, "own_bonds_Å": {"C1–N3": 1.34, "N3–C4": 1.48, "C4–C5": 1.53, "C4–C9": 1.53}, "bader_charge_e": -1.94, "bader_charges_e": {"C1": -0.34, "N3": -1.37, "C4": -0.22, "C5": 0.02, "C9": 0.02}, "work_function_eV": {"clean": 4.92, "with_it": 4.38}, "d_band_centre_of_the_bonded_atoms_when_clean_eV": -2.02, "largest_move_of_a_slab_atom_Å": 0.51, "wavenumbers_cm-1": "905i 130 162 195 196 243 264 293 336 407 431 442 534 580 670 807 911 918 980 1077 1144 1149 1279 1342 1364 1410 1417 1429 1438 1577 2916 2925 2979 2989 3010 3016", "structure_Å": "C1 0.00 0.00 0.61; H2 -1.49 0.40 1.18; N3 0.58 -1.08 1.16; C4 1.95 -1.08 1.71; C5 2.25 0.20 2.48; H6 2.15 1.11 1.88; H7 1.55 0.28 3.34; H8 3.28 0.17 2.87; C9 2.12 -2.28 2.65; H10 1.50 -2.13 3.55; H11 1.82 -3.22 2.18; H12 3.17 -2.38 2.95; Si(s) 0.57 1.52 -0.36; Si(s) -0.11 -2.30 -0.07; Ni(s) -1.71 -0.31 -0.20; Si(s) 3.02 -1.24 0.02"}}, "run_times": ["a search for a fragment's poses with the learned potential PET-MAD (102 atoms): 865 s on 16 vCPUs (AMD EPYC).", "a search for a step's saddles with the learned potential PET-MAD (102 atoms): 570 s on 16 vCPUs (AMD EPYC).", "rev-vdW-DF2 search for a saddle and its ends in our DFT code, with the learned potential PET-MAD choosing the steps (102 atoms): 449 s on 16 vCPUs (AMD EPYC).", "rev-vdW-DF2 relaxation of a slab in our DFT code (90 atoms): 40 s on 16 vCPUs (AMD EPYC).", "rev-vdW-DF2 single point on a slab in our DFT code, with a search for lower electronic states, 3 runs (90 to 102 atoms): 25 to 667 s each on 16 vCPUs (AMD EPYC).", "r²SCAN+rVV10 single point on a slab in our DFT code, with a search for lower electronic states, 2 runs (90 to 102 atoms): 171 to 173 s each on 16 vCPUs (AMD EPYC).", "optB88-vdW single point on a slab in our DFT code, with a search for lower electronic states, 2 runs (90 to 102 atoms): 38 to 121 s each on 16 vCPUs (AMD EPYC, Intel Xeon).", "RPBE single point on a slab in our DFT code, with a search for lower electronic states, 2 runs (90 to 102 atoms): 34 to 40 s each on 16 vCPUs (AMD EPYC).", "searches for saddles and their ends with a learned potential, and not DFT (102 atoms): 13 s on one shared H100.", "rev-vdW-DF2 force constants of an adsorbate by finite differences in our DFT code, 2 runs (102 atoms): 735 to 1,229 s each on 16 vCPUs (AMD EPYC, Intel Xeon)."]}